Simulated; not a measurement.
{"formula": "Sm2O2(CN2)", "space_group": "P-3m1", "property": "electric field gradients and quadrupole couplings", "method": {"name": "r²SCAN", "program": "our DFT code", "known_error": "In our tests on 74 crystals, 83 quadrupole couplings of various elements lay typically 10% from the measured ones, and within 25% four times in five, though small ones can be far off."}, "notes": ["The gradients are for atoms at rest. Vzz is the tensor's principal value of largest size. A coupling is the size of eQVzz/h, for the isotope's tabulated quadrupole moment Q (Stone, IAEA, INDC(NDS)-0833, 2021).", "Any hyperfine field from the 4f moments of Sm is left out.", "The remaining notes are on the crystal's structure and ground state.", "Sm is calculated as trivalent, with its 4f electrons held in the core, so their moment and levels are left out. Its PAW file is pslibrary's, regenerated with an added f projector that was set by agreement with VASP.", "The gap in r²SCAN is usually too narrow, but the 4f levels that are left out, above all Pr's and Tb's, can really lie inside a wide gap, and make the real one narrower still."], "structure": {"cell": {"a": 3.828, "c": 8.269}, "sites": [["Sm", "2d", "1/3", "2/3", 0.3207], ["C", "1a", 0, 0, 0], ["O", "2d", "1/3", "2/3", 0.6031], ["N", "2c", 0, 0, 0.1485]], "relaxed_in": "r²SCAN", "starting_structure": "a calculated one from the Materials Project"}, "values": {"sites": {"Sm": {"Vzz_1e21_V_per_m2": null}, "C": {"Vzz_1e21_V_per_m2": -4.17, "asymmetry": 0.0}, "O": {"Vzz_1e21_V_per_m2": -0.56, "asymmetry": 0.0, "isotope": "17O", "quadrupole_coupling_size_MHz": 0.348, "highest_NQR_line_MHz": 0.104}, "N": {"Vzz_1e21_V_per_m2": 1.42, "asymmetry": 0.0, "Vzz_axis": "along c (towards a neighbouring C)", "isotope": "14N", "quadrupole_coupling_size_MHz": 0.703, "highest_NQR_line_MHz": 0.527}}}, "ground_state": {"method": "r²SCAN", "program": "our DFT code", "energy_above_hull_meV_per_atom": 0, "magnetic_order_without_4f_moments": "none"}, "notes_on_the_results": {"notes": ["In 10²¹ V/m², Vzz comes out as +9.88 (asymmetry 0.00) at Sm. That isn't given as a value, since the 4f electrons are frozen as a round shell, which leaves out their own gradient.", "By Löwdin's projections, N's p orbital along the axis of Vzz holds 1.33 electrons, and the two across it 1.41 each on average. These counts move charge from anions to cations, so they compare only between sites with like neighbours, and to about 0.03 electron. In our tests an imbalance of under 0.2 electron followed the gradient poorly."]}, "run_times": {"this_property": ["Our DFT code, r²SCAN single point with electric field gradients (7 atoms, 450 k-points): 6 s on 4 vCPUs (AMD EPYC).", "Our DFT code, r²SCAN single point (7 atoms, 450 k-points): 8 s on 4 vCPUs (AMD EPYC).", "Together these used 56 vCPU-seconds."]}}